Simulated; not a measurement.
{"formula": "LiSH", "space_group": "Pmc2_1", "property": "band gap", "method": {"name": "HSE06, without phonons or spin–orbit coupling, but for the values that name the coupling", "program": "dft", "known_error": "In our tests on crystals other than halides to which it gave 4 to 6 eV, HSE06 missed 14 measured band gaps by 0.4 eV on average, nearly always too narrow, and 28 edges of absorption by as much, either way."}, "values": {"band_gap_eV": 4.7, "gap_type": "direct", "valence_top_at": "Γ", "conduction_bottom_at": "Γ", "least_direct_gap_eV": 4.7, "band_gap_with_spin_orbit_eV": 4.7}, "structure": {"cell": {"a": 6.113, "b": 3.928, "c": 7.853}, "sites": [["Li", "4c", 0.25, -0.0004, 0], ["H", "2a", 0, 0.375, 0.2496], ["H", "2b", 0.5, 0.4974, 0.3146], ["S", "2a", 0, 0.0328, 0.2491], ["S", "2b", 0.5, 0.5008, 0.4858]], "relaxed_in": "r²SCAN", "starting_structure": "a calculated one from the Alexandria database"}, "ground_state": {"method": "r²SCAN", "program": "dft", "energy_above_hull_meV_per_atom": 0, "band_gap_eV": 3.98, "magnetic_order": "none"}, "notes_on_the_results": {"notes": ["Spin–orbit coupling doesn't change the gap in r²SCAN on this structure, and so is taken not to change HSE06's."]}, "run_times": {"this_property": ["HSE06 single point with band energies (12 atoms, 45 k-points, bands at 5 k-points): 11 s on 16 vCPUs (Intel Xeon).", "r²SCAN+SOC single point with band energies (12 atoms, 48 k-points, with a search for the band edges over many further k-points): 17 s on 16 vCPUs (Intel Xeon).", "Together these used 7.5 vCPU-minutes.", "Of these, the runs added for a study of the band edges with spin–orbit coupling (methods run: r²SCAN+SOC) used 4.5 vCPU-minutes.", "A calculation may also rest on runs that weren't added for it."]}}